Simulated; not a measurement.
{"formula": "Gd5V2O12", "space_group": "C2", "property": "infrared spectrum", "method": {"name": "r²SCAN+U (U = 1 eV on V), from the harmonic vibrations at Γ and the Born charges, with those charges from Berry phases, and with the electronic permittivity in HSE06", "program": "dft", "known_error": "In our tests of r²SCAN on 200 measured infrared and Raman lines of 41 crystals, half of the frequencies were within 1.6% and nine in ten within 7%, soft ones worst, but no intensity was compared with a measurement; none of those tests was on a magnet."}, "notes": ["In our tests HSE06's electronic permittivity was 5% below the measured one in MnO, and 7 to 25% below PBEsol+U's in four oxides.", "By symmetry, the optical modes are 26A + 28B, seen in both Raman and infrared spectra.", "Only a few kinds of bond are examined in naming a mode's motion, so it may also stretch others.", "The lines are at their harmonic, transverse frequencies. Stability away from Γ wasn't calculated. Intensities are areas, averaged over directions and for a mole of the formula as it's written. A relative one has the largest as 100. Brackets give the direction of the field that is absorbed. Only the main shares of the kinetic energy are given.", "The remaining notes are on the crystal's structure and ground state.", "In our tests on oxides, the gap in r²SCAN with a U missed measured ones by 0.5 eV on average, and was about as often too wide as too narrow.", "r²SCAN+U can choose the wrong magnetic order, or give one to a crystal that really has none."], "caution": "The crystal's structure or ground state is in some doubt; see the notes after the results.", "values": {"infrared_active_lines": 54, "strongest_line_cm-1": 282, "its_intensity_km_per_mol": 3580, "total_intensity_km_per_mol": 19533, "highest_polar_longitudinal_frequency_cm-1": 775, "lines": [{"frequency_cm-1": 74, "symmetry": "B (⊥ b)", "relative_intensity": 2, "raman_active": true, "kinetic_energy": "Gd 63%, V 27%"}, {"frequency_cm-1": 104, "symmetry": "B (⊥ b)", "relative_intensity": 0, "raman_active": true, "kinetic_energy": "Gd 79%"}, {"frequency_cm-1": 107, "symmetry": "A (∥ b)", "relative_intensity": 0, "raman_active": true, "kinetic_energy": "Gd 91%"}, {"frequency_cm-1": 110, "symmetry": "B (⊥ b)", "relative_intensity": 0, "raman_active": true, "kinetic_energy": "Gd 92%"}, {"frequency_cm-1": 110, "symmetry": "A (∥ b)", "relative_intensity": 0, "raman_active": true, "kinetic_energy": "Gd 59%, V 25%, O 16%"}, {"frequency_cm-1": 121, "symmetry": "A (∥ b)", "relative_intensity": 0, "raman_active": true, "kinetic_energy": "Gd 94%"}, {"frequency_cm-1": 133, "symmetry": "A (∥ b)", "relative_intensity": 0, "raman_active": true, "kinetic_energy": "Gd 98%"}, {"frequency_cm-1": 138, "symmetry": "B (⊥ b)", "relative_intensity": 2, "raman_active": true, "kinetic_energy": "Gd 87%"}, {"frequency_cm-1": 143, "symmetry": "A (∥ b)", "relative_intensity": 0, "raman_active": true, "kinetic_energy": "Gd 94%"}, {"frequency_cm-1": 150, "symmetry": "A (∥ b)", "relative_intensity": 0, "raman_active": true, "kinetic_energy": "Gd 71%, V 22%"}, {"frequency_cm-1": 156, "symmetry": "B (⊥ b)", "relative_intensity": 3, "raman_active": true, "kinetic_energy": "Gd 50%, V 34%, O 16%"}, {"frequency_cm-1": 166, "symmetry": "B (⊥ b)", "relative_intensity": 0, "raman_active": true, "kinetic_energy": "Gd 85%"}, {"frequency_cm-1": 186, "symmetry": "B (⊥ b)", "relative_intensity": 1, "raman_active": true, "kinetic_energy": "Gd 68%, O 23%"}, {"frequency_cm-1": 190, "symmetry": "A (∥ b)", "relative_intensity": 0, "raman_active": true, "kinetic_energy": "Gd 90%"}, {"frequency_cm-1": 198, "symmetry": "B (⊥ b)", "relative_intensity": 29, "raman_active": true, "kinetic_energy": "O 53%, Gd 36%"}, {"frequency_cm-1": 218, "symmetry": "B (⊥ b)", "relative_intensity": 27, "raman_active": true, "kinetic_energy": "Gd 46%, O 29%, V 26%"}, {"frequency_cm-1": 235, "symmetry": "A (∥ b)", "relative_intensity": 0, "raman_active": true, "kinetic_energy": "O 93%"}, {"frequency_cm-1": 236, "symmetry": "B (⊥ b)", "relative_intensity": 0, "raman_active": true, "kinetic_energy": "O 95%"}, {"frequency_cm-1": 282, "symmetry": "A (∥ b)", "relative_intensity": 100, "raman_active": true, "kinetic_energy": "O 70%, V 26%"}, {"frequency_cm-1": 288, "symmetry": "A (∥ b)", "relative_intensity": 1, "raman_active": true, "kinetic_energy": "O 96%"}, {"frequency_cm-1": 291, "symmetry": "B (⊥ b)", "relative_intensity": 3, "raman_active": true, "kinetic_energy": "O 65%, V 29%"}, {"frequency_cm-1": 301, "symmetry": "A (∥ b)", "relative_intensity": 27, "raman_active": true, "kinetic_energy": "O 88%"}, {"frequency_cm-1": 311, "symmetry": "B (⊥ b)", "relative_intensity": 40, "raman_active": true, "kinetic_energy": "O 83%"}, {"frequency_cm-1": 317, "symmetry": "A (∥ b)", "relative_intensity": 3, "raman_active": true, "kinetic_energy": "O 82%"}, {"frequency_cm-1": 320, "symmetry": "B (⊥ b)", "relative_intensity": 28, "raman_active": true, "kinetic_energy": "O 81%, V 16%"}, {"frequency_cm-1": 320, "symmetry": "B (⊥ b)", "relative_intensity": 7, "raman_active": true, "kinetic_energy": "O 78%, V 19%"}, {"frequency_cm-1": 323, "symmetry": "A (∥ b)", "relative_intensity": 12, "raman_active": true, "kinetic_energy": "O 93%"}, {"frequency_cm-1": 336, "symmetry": "B (⊥ b)", "relative_intensity": 26, "raman_active": true, "kinetic_energy": "O 79%"}, {"frequency_cm-1": 342, "symmetry": "B (⊥ b)", "relative_intensity": 6, "raman_active": true, "kinetic_energy": "O 86%"}, {"frequency_cm-1": 343, "symmetry": "A (∥ b)", "relative_intensity": 2, "raman_active": true, "kinetic_energy": "O 76%, V 22%"}, {"frequency_cm-1": 356, "symmetry": "B (⊥ b)", "relative_intensity": 0, "raman_active": true, "kinetic_energy": "O 80%, V 16%"}, {"frequency_cm-1": 359, "symmetry": "A (∥ b)", "relative_intensity": 0, "raman_active": true, "kinetic_energy": "O 95%"}, {"frequency_cm-1": 365, "symmetry": "B (⊥ b)", "relative_intensity": 0, "raman_active": true, "kinetic_energy": "O 93%"}, {"frequency_cm-1": 382, "symmetry": "A (∥ b)", "relative_intensity": 12, "raman_active": true, "kinetic_energy": "O 97%"}, {"frequency_cm-1": 384, "symmetry": "A (∥ b)", "relative_intensity": 0, "raman_active": true, "kinetic_energy": "O 99%"}, {"frequency_cm-1": 399, "symmetry": "B (⊥ b)", "relative_intensity": 2, "raman_active": true, "kinetic_energy": "O 96%"}, {"frequency_cm-1": 406, "symmetry": "A (∥ b)", "relative_intensity": 0, "raman_active": true, "kinetic_energy": "O 96%", "motion": "stretches V–O"}, {"frequency_cm-1": 408, "symmetry": "B (⊥ b)", "relative_intensity": 58, "raman_active": true, "kinetic_energy": "O 73%, V 25%"}, {"frequency_cm-1": 423, "symmetry": "B (⊥ b)", "relative_intensity": 0, "raman_active": true, "kinetic_energy": "O 93%"}, {"frequency_cm-1": 444, "symmetry": "B (⊥ b)", "relative_intensity": 5, "raman_active": true, "kinetic_energy": "O 99%"}, {"frequency_cm-1": 448, "symmetry": "A (∥ b)", "relative_intensity": 0, "raman_active": true, "kinetic_energy": "O 99%"}, {"frequency_cm-1": 480, "symmetry": "B (⊥ b)", "relative_intensity": 14, "raman_active": true, "kinetic_energy": "O 89%"}, {"frequency_cm-1": 482, "symmetry": "A (∥ b)", "relative_intensity": 3, "raman_active": true, "kinetic_energy": "O 96%"}, {"frequency_cm-1": 500, "symmetry": "A (∥ b)", "relative_intensity": 4, "raman_active": true, "kinetic_energy": "O 99%"}, {"frequency_cm-1": 507, "symmetry": "B (⊥ b)", "relative_intensity": 7, "raman_active": true, "kinetic_energy": "O 95%", "motion": "stretches V–O"}, {"frequency_cm-1": 543, "symmetry": "A (∥ b)", "relative_intensity": 0, "raman_active": true, "kinetic_energy": "O 87%"}, {"frequency_cm-1": 543, "symmetry": "B (⊥ b)", "relative_intensity": 13, "raman_active": true, "kinetic_energy": "O 87%", "motion": "stretches V–O"}, {"frequency_cm-1": 562, "symmetry": "A (∥ b)", "relative_intensity": 0, "raman_active": true, "kinetic_energy": "O 88%"}, {"frequency_cm-1": 577, "symmetry": "B (⊥ b)", "relative_intensity": 42, "raman_active": true, "kinetic_energy": "O 77%, V 22%", "motion": "stretches V–O"}, {"frequency_cm-1": 613, "symmetry": "B (⊥ b)", "relative_intensity": 10, "raman_active": true, "kinetic_energy": "O 97%"}, {"frequency_cm-1": 616, "symmetry": "A (∥ b)", "relative_intensity": 4, "raman_active": true, "kinetic_energy": "O 97%", "motion": "stretches V–O"}, {"frequency_cm-1": 702, "symmetry": "B (⊥ b)", "relative_intensity": 39, "raman_active": true, "kinetic_energy": "O 69%, V 31%", "motion": "stretches V–O"}, {"frequency_cm-1": 712, "symmetry": "A (∥ b)", "relative_intensity": 1, "raman_active": true, "kinetic_energy": "O 95%", "motion": "stretches V–O"}, {"frequency_cm-1": 756, "symmetry": "A (∥ b)", "relative_intensity": 4, "raman_active": true, "kinetic_energy": "O 92%", "motion": "stretches V–O"}]}, "structure": {"cell": {"a": 12.257, "b": 5.861, "c": 7.372, "beta": 107.47}, "sites": [["Gd", "2a", 0, 0, 0], ["Gd", "4c", 0.1906, 0.5014, 0.3321], ["Gd", "4c", 0.1925, 0.5026, 0.8575], ["V", "2b", 0, 0.2664, 0.5], ["V", "2b", 0, 0.793, 0.5], ["O", "4c", 0.0003, 0.5059, 0.3245], ["O", "4c", 0.0011, 0.9885, 0.6803], ["O", "4c", 0.1535, 0.251, 0.0773], ["O", "4c", 0.1544, 0.7509, 0.078], ["O", "4c", 0.1563, 0.7408, 0.577], ["O", "4c", 0.1563, 0.2549, 0.5768]], "relaxed_in": "r²SCAN+U (U = 1 eV on V)", "starting_structure": "a guess, made by putting other elements into another crystal's structure, and relaxing or resizing it with learned potentials"}, "ground_state": {"method": "r²SCAN+U", "program": "dft", "energy_above_hull_meV_per_atom": 8, "magnetic_order": "ferrimagnetic", "kind_of_order_is_decided_in_this_method": false}, "notes_on_the_results": {"notes": ["The Born charges, as means over directions and each element's atoms, are 4.03 for Gd, 4.86 for V and −2.49 for O. A line's dipole needn't follow from the mean Born charges, since their principal values run from 3.14 to 5.01 for Gd, from 2.05 to 6.23 for V and from −4.15 to −0.97 for O.", "The remaining notes are on the crystal's structure and ground state.", "The magnetic order is undecided, since the lowest states are too close to rank with confidence."]}, "run_times": {"this_property": ["r²SCAN+U finite-difference Γ-point phonons with their ground state (19 atoms, 72 k-points, spin-polarised): 21 min on 16 vCPUs (Intel Xeon).", "r²SCAN+U single point with Berry-phase polarisation, 58 runs (19 atoms, 100 k-points, spin-polarised): 25 s to 2.1 min each on 16 vCPUs, summing to 48 min.", "HSE06 single point (19 atoms, 3×3×3 k-mesh, spin-polarised): 6.7 min on 16 vCPUs (Intel Xeon).", "HSE06 DFPT permittivity and Born charges with their ground state (19 atoms, 3×3×3 k-mesh, further k-points of its own for the field's response, spin-polarised): 9.1 min on 32 vCPUs (Intel Xeon).", "Together these used 25 vCPU-hours."]}}